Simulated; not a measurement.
{"formula": "Ti2IrCu", "space_group": "Fm-3m", "property": "orbital make-up of the electronic states", "method": {"name": "r²SCAN, with Löwdin's projections of the states", "program": "our DFT code", "known_error": "In our tests on 61 crystals, our DFT code and VASP agreed within 0.05 eV on a centre and 1 point on a share nine times in ten, but another choice of orbitals often changes a share by 10 to 60% of itself, and typically moves a centre by 0.1 eV, or by 0.3 for an early metal's d and 0.7 for a metal's p."}, "notes": ["Our DFT code projects the states on free atoms' orbitals, made orthogonal by Löwdin's method, and our own script averages over energy, so counts and shares are approximate.", "A shell's centre is the mean energy of the middle 80% of its filled states, over all its element's atoms, and its marks are the means around their 10% and 90% points. Its count includes its share of the bonds, so a formally empty shell has one too.", "Energies are from the Fermi level, and states are counted down to −12 eV, or −17 for Ti 3d. A shell may have gaps between its marks, so its centre is a mean and needn't be a level. Weight in a distant band can pull a mark far out, and the centre too.", "Densities of states are of both spins, and are converged to about 5%, except beside narrow peaks and in dips. Those at the Fermi level are averaged over about 0.1 eV, so beside a steep edge they take in its tail.", "The rest of the states lies in shells that aren't named, such as most elements' outer s, or in no orbital, as between the atoms. Most metals' empty p shells aren't projected on, so their neighbours' counts and shares take in part of that weight.", "These states are calculated without spin–orbit coupling, which would split Ir 5d."], "values": {"filled_shells": {"Ti 3d": {"electrons_per_atom": 2.9, "centre_eV": -2.47, "lower_mark_eV": -5.0, "upper_mark_eV": -0.2}, "Ir 5d": {"electrons_per_atom": 7.9, "centre_eV": -3.87, "lower_mark_eV": -5.1, "upper_mark_eV": -2.4}, "Cu 3d": {"electrons_per_atom": 9.7, "centre_eV": -3.53, "lower_mark_eV": -4.6, "upper_mark_eV": -2.4}}, "states_at_the_fermi_level_per_eV_per_atom": 0.95, "mean_states_per_eV_per_atom_in_ranges_from_the_fermi_level": {"−1.5 to 0 eV": 0.63, "−0.3 to 0 eV": 0.89, "0 to 0.3 eV": 0.67, "0 to 1.5 eV": 1.46}, "shares_at_the_fermi_level_percent": {"Ti 3d": 62, "Ir 5d": 13, "Cu 3d": 6, "the rest": 19}, "states_at_the_fermi_level_per_eV_per_atom_of_its_element": {"Ti 3d": 1.18, "Ir 5d": 0.5, "Cu 3d": 0.22}}, "structure": {"cell": {"a": 6.158}, "sites": [["Ti", "8c", 0.25, 0.25, 0.25], ["Ir", "4a", 0, 0, 0], ["Cu", "4b", 0.5, 0.5, 0.5]], "relaxed_in": "r²SCAN", "starting_structure": "a calculated one from the Materials Project"}, "ground_state": {"method": "r²SCAN", "program": "our DFT code", "energy_above_hull_meV_per_atom": 39, "magnetic_order": "none"}, "notes_on_the_results": {"notes": ["Within 1.5 eV of the Fermi level the density of states, per eV and atom and averaged over about 0.1 eV, is highest (2.10) at +0.55 eV. Within 1.5 eV of the Fermi level it is lowest (0.27) at the lower end of that range."]}, "run_times": {"this_property": ["Our DFT code, r²SCAN single point with density of states (4 atoms, 10×10×10 k-mesh, 19×19×19 k-mesh for the density of states): 11 s on 4 vCPUs (AMD EPYC)."]}}